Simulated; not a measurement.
{"formula": "ScZrNiSi2", "space_group": "C2/m", "property": "plasma frequency and Fermi velocity", "method": {"name": "r²SCAN", "program": "The DFT code and BoltzTraP2 26.3.1", "known_error": "In our tests on 28 metals, its plasma frequencies missed the measured ones by 13% in the median and were mostly too high, most of all in the magnets Fe and FeSn, at 1.7 and 2.6 times the measured."}, "notes": ["BoltzTraP2 interpolated the bands from 404 irreducible k-points. The sums over the Fermi surface are at 300 K, without spin–orbit coupling. The plasma frequency is Drude's, unscreened. All electrons are taken to have one mean free path λ, which isn't calculated. Correlations that make electrons heavier are left out."], "values": {"plasma_frequency_eV": 2.94, "rms_fermi_velocity_1e5_m_per_s": 3.48, "resistivity_times_mean_free_path_1e-16_ohm_m2": 21.4, "lowest_plasma_frequency_eV": 2.69, "highest_plasma_frequency_eV": 3.27, "resistivity_times_mean_free_path_along_best_axis_1e-16_ohm_m2": 17.4, "resistivity_times_mean_free_path_along_worst_axis_1e-16_ohm_m2": 26.1}, "structure": {"cell": {"a": 9.735, "b": 3.938, "c": 9.436, "beta": 117.95}, "sites": [["Sc", "4i", -0.0001, 0, 0.1737], ["Zr", "4i", 0.186, 0, 0.6001], ["Ni", "4i", 0.2776, 0, 0.1418], ["Si", "4i", 0.3541, 0, 0.9341], ["Si", "4i", 0.4841, 0, 0.6215]], "relaxed_in": "r²SCAN", "starting_structure": "a calculated one from the Open Quantum Materials Database"}, "ground_state": {"method": "r²SCAN", "program": "dft", "energy_above_hull_meV_per_atom": 0, "magnetic_order": "none"}, "notes_on_the_results": {"notes": ["The plasma frequency is 3.27 eV at 18° from a, 2.84 along b and 2.69 at 18° from the normal to the ab plane, with a root mean square of 2.94. On their own k-mesh, these sums have 0.44 states per eV and atom at the Fermi level.", "The resistivity times λ is 17.4 × 10⁻¹⁶ Ω m² at 4° from [10−1], 22.5 along b and 26.1 at 6° from [101], with a harmonic mean of 21.4."]}, "run_times": {"this_property": ["r²SCAN single point with band energies, 3 runs (10 atoms, 300 k-points): from 10 s (bands at 134 k-points) to 14 s (bands at 320 k-points) on 16 vCPUs (AMD EPYC), summing to 35 s.", "BoltzTraP2, band interpolation and Boltzmann transport, 2 runs (10 atoms, 6 bands): 3 s (134 irreducible k-points) and 4 s (404 irreducible k-points) on 4 vCPUs (AMD EPYC).", "Together these used 9.8 vCPU-minutes."]}}